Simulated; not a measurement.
{"formula": "Hf2Mn3Si", "space_group": "P6_3/mmc", "property": "magnetic ground state among collinear orders", "method": {"name": "r²SCAN", "program": "dft", "known_error": "On metals of V to Ni other than oxides and halides in our tests, it told rightly whether a magnet has a net moment or is an antiferromagnet in 82 of 96, made strong magnets' net moments 14% too large on average, and gave moments to 13 of 22 that have no magnetic order. Its competing phases and elements may have used any of our builds. Put on one zero, their energies agreed within 0.13 meV per atom in nine of ten, but about one magnetic run in fifty ended in another state."}, "notes": ["The moments are spins alone, and a site's is that within a sphere whose radius is about 0.4 of its atom's shortest bond.", "The values with spin–orbit coupling rest on a further run, with no atom moved and the spins started along c. All the others leave it out.", "The polarisation is averaged over about 0.1 eV.", "Moments that are too large can reverse the polarisation's sign, as they do in iron.", "In our tests r²SCAN made most magnetic metals' net moments too large, a few by over half. A weak moment can be several times too large, and even a large one may not be real."], "caution": "Some of these results are doubtful; see the notes after them.", "values": {"magnetic_order": "ferrimagnetic", "kind_of_order_is_decided_in_this_method": false, "net_moment_μB_per_formula_unit": 1.46, "magnetisation_T": 0.19, "site_moments_μB": {"Hf": -0.29, "Mn": [2.55, -2.68]}, "spin_polarisation_at_fermi_level_percent": 2, "with_spin_orbit": {"sizes_of_spin_moments_μB": {"Hf": 0.29, "Mn": {"from": 2.55, "to": 2.68}}, "net_spin_moment_μB_per_formula_unit": 1.46}, "without_it_on_the_same_k_points": {"sizes_of_spin_moments_μB": {"Hf": 0.29, "Mn": {"from": 2.56, "to": 2.68}}, "net_spin_moment_μB_per_formula_unit": 1.45}, "list_of_orders": [{"order": "spins opposed in none of the Mn–Mn pairs at 2.50 Å, 2/3 at 2.62 Å and 2/3 at 4.27 Å", "energy_meV_per_magnetic_atom": -44}, {"order": "spins opposed in none of the Mn–Mn pairs at 2.50 Å, 2/3 at 2.62 Å and 1/3 at 4.27 Å", "energy_meV_per_magnetic_atom": -33}, {"order": "the ground state's order (spins opposed in 2/3 of the Mn–Mn pairs at 2.50 Å, 2/3 at 2.62 Å and 2/3 at 4.27 Å)", "energy_meV_per_magnetic_atom": -15.0}, {"order": "spins opposed in 1/3 of the Mn–Mn pairs at 2.50 Å, 1/3 at 2.62 Å and 1/3 at 4.27 Å", "energy_meV_per_magnetic_atom": -4.8}, {"order": "parallel spins on Mn with Hf opposed", "energy_meV_per_magnetic_atom": 0}]}, "structure": {"cell": {"a": 5.034, "c": 8.23}, "sites": [["Hf", "4f", "1/3", "2/3", 0.0627], ["Mn", "6h", 0.8298, 0.6596, 0.25], ["Si", "2a", 0, 0, 0]], "relaxed_in": "r²SCAN", "starting_structure": "a calculated one, made by putting other elements into a structure from the Materials Project or the Crystallography Open Database and relaxing it with the learned potential PET-OMat"}, "ground_state": {"method": "r²SCAN", "program": "dft", "energy_above_hull_meV_per_atom": 49}, "notes_on_the_results": {"notes": ["By their coarse meshes of k-points, the list's energies can be several meV off.", "The magnetic order is undecided, since the lowest states are too close to rank with confidence. One of them has opposed spins and no net moment, and the values are for another. Spins are opposed in 2/3 of the Mn–Mn pairs at 2.46 Å and in 2/3 at 2.57 Å.", "This is the lowest state found from 20 collinear starts. The list's distances and energies, per Mn, are from rougher runs with fewer k-points, on the structure relaxed from parallel spins. With the two compared states relaxed and with the full k-points, this state lies 58 meV per Mn below the state whose large Mn spins are parallel. The order that is lowest in the list ends 2.6 meV per Mn above this one. The list leaves out further states, from −4.3 up.", "In its magnetic order, a distortion strains the crystal by up to 1.5% and shifts atoms by up to 0.03 Å, which is averaged out in the structure that is given."]}}